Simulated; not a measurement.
{"film": "amorphous In–Ga–Zn oxide (In:Ga:Zn = 2:3:1)", "defect": "an oxygen vacancy", "method": "Plane-wave PAW DFT in VASP 6.6.1, with the potentials In_d, Ga_d_GW, Zn, O and H, at 450 eV, in a periodic amorphous cell of about 72 metal atoms, made self-consistent at the one k-point (¼, ¼, ¼). Each run begins with a rough one in PBEsol, which in a charged cell gives a BRMIX warning, as it starts from neutral atoms. Every run is a single point at a structure that r²SCAN relaxed in our DFT code, in a cell that a learned potential had quenched. A defect's structure is a minimum from a search about one site. It needn't be the lowest there, nor its charge the stable one. The cell has one defect for about 100 O, and a uniform background cancels any charge. Its O are matched to the perfect film's by the least movement, which also names any vacant site, and a distance from the defect is from the nearest of that site and its H. r²SCAN and LAK are meta-GGAs, and HSE06 is a screened hybrid. A shift is a core electron's binding energy, as XPS sees it, less its element's mean in the perfect cell. An initial-state shift has no hole, and is that of the depth of r²SCAN's 1s level, for the metals too. A shift with the hole comes from the cost in total energy of taking an electron from one atom's O 1s, In 3d, Ga 2p or Zn 2p shell and out of the cell, while the valence electrons relax, without spin, and the atoms and the other core electrons are held. That cost less the 1s level's depth is set against its mean over eight O, or two atoms of that metal, drawn at random from the perfect cell, and the difference is added to the initial-state shift. A defect's cell is aligned with the perfect one on the levels of the half of the atoms that lie furthest from the defect. The atoms described are any hydroxyl's O, the nearest metal to any H on metal and, where electrons are trapped, the nearby metal or pair of metals whose spheres gain most s electrons in r²SCAN. Beside an H, those must also match the metals that hold the electrons in our DFT code. If that leaves no O or no metal, the most changed one is added, which is that within 4 Å whose 1s level the defect moves most, up or down. In, Ga and Zn count as bonded to O within 2.65, 2.35 and 2.5 Å, and to H within 2.45, 2.2 and 2.25, and H to O within 1.3.", "film's_making": "The film is modelled by 8 cubic, periodic and stoichiometric cells of 174 atoms, with no surface and no hydrogen of their own. A learned potential cooled each from a melt, at 10 K/ps from 1,900 to 700 K, at no pressure. r²SCAN relaxed the cells to zero pressure, though a cube keeps a shear stress of about 1 GPa, and aged them: it put a vacancy (neutral, and +2) or a proton at each O, or a hydride beside each metal atom, relaxed, undid that and relaxed again, and kept any form that was over 0.04 eV lower with no O–O or metal–metal bond. A wider search can still find lower ones. A sputtered or ALD film isn't made so, and its structure may differ.", "known_errors": "An initial-state shift can have the wrong sign beside a defect: in our first 450 or so defects, r²SCAN's hole added 0.4 to 1.0 eV at a hydroxyl, and took 0.3 to 1.0 eV from a metal with trapped electrons, 0.2 ± 0.1 from a hydride's metal and 0.1 ± 0.2 from an O beside a vacancy. Beside a charged defect that was alone, with no free carriers, the shifts would be roughly 0.2 eV higher for each positive charge and lower for each negative one, which can be 100% of them, and that isn't added. The few drawn atoms leave the zero of the shifts with a hole unsure by about 0.04 eV, or 8% of a shift of 0.5 eV. In five defects' cells, a cutoff of 600 eV or four k-points moved r²SCAN's shifts by at most 0.01 eV, or 2% of their mean size. Between gases, such shifts were within about 5% of those of PySCF with all electrons, though each metal had only two or three gases. No larger cell was tried, and no second code has repeated a film.", "lab_check": "Against hydroxyls' measured O 1s shifts in eight crystalline hydroxides and oxyhydroxides, r²SCAN's were 14% (0.16 eV) off on average, mostly too small, which passes our bar of 25%. LAK's and HSE06's were 12% off. In amorphous InGaZnO₄, ZnGa₂O₄ and ZnAl₂O₄, seven separations of O 1s from a metal's line, less the same in that metal's own oxide, were 92% (0.23 eV) off in r²SCAN, which misses that bar, though the sources themselves scatter by 0.1 to 0.3 eV. The shifts of metal–metal bonds in GaSe and InSe had the right sign and were 33% too small, but are too few for a test. No shift at a vacancy or a hydride was checked.", "series": "XPS shifts: oxygen vacancies in amorphous In–Ga–Zn oxide (In:Ga:Zn = 2:3:1)", "cell": {"name": "cell 7, site 98", "atoms_with_no_defect": "In24 Ga36 Zn12 O102", "side_Å": 12.98, "film's_density_g/cm³": 5.81}, "charge": "+2", "metals_about_the_vacant_site_in_the_perfect_film": "Ga2Zn", "atoms_within_4_Å_of_the_defect_or_described_below,_by_their_numbers_in_this_cell,_xyz_in_Å": "the vacant site: 0.00 0.00 0.00; Zn 62: -1.84 0.49 1.02; In 22: 0.02 2.02 -1.52; O 104: 1.20 0.46 -2.20; O 77: -1.28 2.34 0.10; Ga 50: 2.04 -0.72 1.65; O 110: -1.53 0.59 -2.27; O 154: -1.75 -1.36 1.80; O 87: 1.74 1.06 2.00; Ga 28: -1.56 -1.27 -2.25; O 90: 0.88 -2.06 2.10; O 113: 2.98 -1.14 0.16; Zn 64: 2.80 -0.45 -1.57; O 103: -0.10 -2.42 -2.26; O 108: -2.70 -1.75 -0.90; O 111: -1.56 1.43 2.72; O 157: 1.70 3.06 -0.51; Ga 48: 2.55 2.42 0.99; O 96: -3.64 0.79 0.27; In 2: -0.88 -3.23 1.91", "about_this_form": ["The perfect film here is a lower form of the cell, to which the search for this defect led, though the drawn atoms are the first form's."], "atoms": [{"line": "O 1s of atom 87", "is": "the most changed O within 4 Å", "neighbours_(and_how_many_O_each_metal_has)": "Ga at 1.84 Å (4 O), Ga at 1.87 Å (4 O), In at 2.17 Å (5 O)", "from_the_defect_Å": 2.86, "in_the_perfect_film": "Ga at 1.86 Å (4 O), Ga at 1.91 Å (4 O), In at 2.13 Å (5 O)", "moved_from_there_Å": 0.07, "initial-state_shift_in_r²SCAN_eV": 1.26, "of_which_the_change_from_the_perfect_film_eV": 0.47, "shift_with_the_hole_eV": {"r²SCAN": 1.34, "LAK": 1.38, "HSE06": 1.4}}, {"line": "Ga 2p of atom 50", "is": "the most changed metal within 4 Å", "neighbours": "O at 1.81, 1.84, 1.84 and 1.94 Å; nearest metal Ga at 2.71 Å", "from_the_defect_Å": 2.72, "in_the_perfect_film": "O at 1.82, 1.83, 1.87 and 1.91 Å; nearest metal Zn at 3.16 Å", "moved_from_there_Å": 0.87, "initial-state_shift_in_r²SCAN_eV": 0.47, "of_which_the_change_from_the_perfect_film_eV": 0.34, "shift_with_the_hole_eV": {"r²SCAN": 0.46, "LAK": 0.45, "HSE06": 0.51}}], "other_atoms_within_4_Å": {"columns": "the atom (and its neighbours), its distance from the defect in Å, its initial-state shift in r²SCAN, and the change in that from the perfect film, in eV", "rows": ["Zn 62 (4 O) 2.16 0.34 0.33", "In 22 (5 O) 2.53 0.06 -0.16", "O 104 (In2Zn, was InGa2Zn) 2.55 -0.58 -0.34", "O 77 (In2Zn2) 2.67 0.03 0.41", "O 110 (In2Ga) 2.80 0.08 -0.21", "O 154 (InGaZn) 2.85 -0.21 -0.09", "Ga 28 (4 O, was 5 O) 3.02 0.26 0.04", "O 90 (InGa2) 3.07 -0.05 0.18", "O 113 (InGaZn) 3.20 0.11 0.21", "Zn 64 (4 O) 3.24 -0.14 -0.12", "O 103 (Ga2Zn) 3.31 0.28 0.43", "O 108 (InGa2) 3.34 -0.08 0.14", "O 111 (InGaZn) 3.45 -0.20 0.03", "O 157 (In3Ga) 3.54 0.17 0.05", "Ga 48 (4 O) 3.65 0.32 0.07", "O 96 (Ga2Zn) 3.74 0.10 -0.01", "In 2 (5 O) 3.86 0.14 0.20"]}, "initial-state_shifts_in_r²SCAN_of_the_cell's_101_O": {"mean_change_from_the_perfect_film_of_the_12_within_4_Å_eV": 0.11, "greatest_eV": {"here": 1.26, "at_the_same_sites_in_the_perfect_film": 0.79}, "number_over_+0.8_eV": {"here": 3, "at_the_same_sites_in_the_perfect_film": 0}}, "rough_addition_to_the_shifts_beside_the_defect_if_it_were_alone,_with_no_background_or_free_carriers,_as_a_point_charge_in_the_film's_calculated_static_permittivity_eV": 0.4, "mean_seconds_for_one_hole_on_16_vCPUs,_with_the_last_two_starting_from_r²SCAN's_orbitals": {"the start in PBEsol": 274, "r²SCAN": 522, "LAK": 657, "HSE06": 3244}, "run_times": ["r²SCAN ground state, with core levels and field gradients, in VASP, 2 runs (173 to 174 atoms): 788 to 800 s each on 16 vCPUs (AMD EPYC, Intel Xeon).", "single points with a core hole in r²SCAN, then LAK, then HSE06, in VASP, 2 runs (173 atoms): 4,083 to 5,313 s each on 16 vCPUs (AMD EPYC, Intel Xeon).", "LAK ground state, with core levels and field gradients, in VASP (173 atoms): 1,019 s on 16 vCPUs (AMD EPYC).", "HSE06 ground state, with core levels and field gradients, in VASP (173 atoms): 3,673 s on 16 vCPUs (Intel Xeon)."]}